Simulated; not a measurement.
{"formula": "CrSnRuO6", "space_group": "P4_2nm", "property": "relaxed structure and formation energy", "method": {"name": "r²SCAN+U (U = 1 eV on Cr)", "program": "dft", "known_error": "On oxides and halides with a U in our tests, it missed measured formation enthalpies by 0.03 eV per atom and volumes by 1% on average. Its competing phases and elements may have used any of our builds. Put on one zero, their energies agreed within 0.13 meV per atom in nine of ten, but about one magnetic run in fifty ended in another state."}, "notes": ["A learned potential took the relaxation's first steps, and DFT finished it. No distortion of lower symmetry was looked for, except any that an order of spins or orbitals brings, so the crystal may be unstable against one.", "The values with spin–orbit coupling rest on a further run, with no atom moved and the spins started along c. All the others leave it out.", "The hull is built from a list of measured and predicted phases of these elements, in the same method. Most of those were relaxed by a learned potential and then loosely by DFT, which in a few left the potential's cell as it was.", "The energies of the metals with a U, and of O₂, F₂ and Cl₂, each have a shift that is fitted to measured formation enthalpies.", "A label such as O1 counts that element's sites, in the structure's order.", "Our list of phases has no other structure of this formula, so none was compared.", "The magnetic orders were compared without spin–orbit coupling, which is strong on Ru, and can change which is lowest.", "r²SCAN+U can choose the wrong magnetic order, or give one to a crystal that really has none."], "caution": "Some of these results are doubtful; see the notes after them.", "values": {"formation_energy_eV_per_atom": -1.751, "energy_above_hull_meV_per_atom": 39, "band_gap_eV": 0.07, "gap_is_direct": false, "least_direct_gap_eV": 0.19, "density_g_per_cm3": 6.22, "volume_Å3_per_atom": 10.9, "magnetic_order": "ferrimagnetic", "kind_of_order_is_decided_in_this_method": true, "net_moment_μB_per_formula_unit": 0.0, "formation_energy_with_spin_orbit_eV_per_atom": -1.749, "band_gap_with_spin_orbit_eV": 0.07, "dimensions_of_bonding": 3, "is_polar": true, "nearest_neighbours_Å": {"Ru–O": 1.95, "Cr–O": 1.96, "Sn–O": 2.04}, "neighbours": {"Cr": "6 O (2 at 1.96 and 4 at 1.98 Å) [CrO₆ octahedron, angles 76 to 101°]", "Sn": "6 O (2 at 2.04, 2 at 2.05 and 2 at 2.07 Å) [SnO₆ octahedron, angles 77 to 102°]", "Ru": "6 O (4 at 1.95 and 2 at 1.97 Å) [RuO₆ octahedron, angles 77 to 100°]", "O1": "1 Ru at 1.95 Å, 1 Cr at 1.98 Å and 1 Sn at 2.05 Å", "O2": "1 Ru at 1.95 Å, 1 Cr at 1.98 Å and 1 Sn at 2.07 Å", "O3": "1 Cr at 1.96 Å, 1 Ru at 1.97 Å and 1 Sn at 2.04 Å"}, "shortest_distances_of_other_pairs_Å": {"Cr–Sn": 3.05, "Sn–Ru": 3.08, "Cr–Ru": 3.09}, "lowest_mixture_of_other_formulas": [{"formula": "Cr2RuO6", "space_group": "P4_2/mnm", "share_of_atoms": 0.4, "formation_energy_eV_per_atom": -1.835, "structure_is_from": "our own calculations"}, {"formula": "SnO2", "space_group": "P4_2/mnm", "share_of_atoms": 0.333, "formation_energy_eV_per_atom": -1.968, "structure_is_from": "the Materials Project"}, {"formula": "CrRu3O8", "space_group": "Immm", "share_of_atoms": 0.267, "formation_energy_eV_per_atom": -1.502, "structure_is_from": "our own calculations"}], "energy_above_that_mixture_meV_per_atom": 39}, "structure": {"cell": {"a": 4.614, "c": 9.216}, "sites": [["Cr", "2a", 0, 0, 0], ["Sn", "2a", 0, 0, 0.3306], ["Ru", "2a", 0, 0, 0.6644], ["O", "4c", 0.1857, 0.1857, 0.8306], ["O", "4c", 0.1974, 0.1974, 0.506], ["O", "4c", 0.199, 0.199, 0.1598]], "relaxed_in": "r²SCAN+U (U = 1 eV on Cr)", "before_relaxation": {"source": "a calculated one from the Alexandria database", "space_group": "P4_2nm", "cell": {"a": 4.666, "c": 9.412}, "sites": [["Cr", "2a", 0, 0, 0], ["Sn", "2a", 0, 0, 0.3318], ["Ru", "2a", 0, 0, 0.6651], ["O", "4c", 0.1855, 0.1855, 0.8314], ["O", "4c", 0.1965, 0.1965, 0.5074], ["O", "4c", 0.2019, 0.2019, 0.1611]]}}, "notes_on_the_results": {"notes": ["Through its 6 O, Cr shares edges with 1 Sn and 1 Ru, and corners with 4 Sn and 4 Ru. Through its 6 O, Sn shares edges with 1 Cr and 1 Ru, and corners with 4 Cr and 4 Ru. Through its 6 O, Ru shares edges with 1 Cr and 1 Sn, and corners with 4 Cr and 4 Sn.", "The formation energy is relative to Cr's fitted energy, grey Sn, hcp Ru and O₂'s fitted energy.", "Occupations of the d shells' natural orbitals, out of 1 for each spin, with U = 1 eV on Cr: Cr, majority 0.97, 0.95, 0.93, 0.31, 0.30 and minority 0.24 × 2, 0.11, 0.10, 0.06.", "The electrons with a U may settle in several states, and this is the lowest that a search found in this cell.", "The band gap is indirect, from A to Γ. Both edges of the gap belong to the spin of the positive moments. The least direct gap within one spin lies at A.", "Spin–orbit coupling changes the gap by at most a third, and on average narrows the direct gaps by under a third of the least one, so the bands are taken not to be inverted by it.", "The crystal has moments on Ru, which has no U, and in our tests on such compounds so narrow a gap in r²SCAN+U was typically a seventh of HSE06's."]}, "run_times": {"relaxation_and_ground_state": ["The learned potential PET-OMat, first guess at the structure, which DFT may not use (18 atoms): 15 s on 4 vCPUs (AMD EPYC).", "r²SCAN+U single point, 12 runs (18 atoms): from 14 s (32 k-points, spin-polarised, light settings) to 45 s (128 k-points, spin-polarised, light settings) on 4 vCPUs (AMD EPYC), summing to 5.7 min.", "r²SCAN+U single point, 11 runs (spin-polarised): from 15 s (36 atoms, 75 k-points, light settings) to 51 s (18 atoms, 486 k-points) on 16 vCPUs, summing to 4.8 min.", "r²SCAN+U search for the lowest filling of the orbitals, 2 runs (18 atoms, spin-polarised, light settings): 11 s (18 k-points) and 37 s (16 k-points) on 4 vCPUs (AMD EPYC).", "r²SCAN+U relaxation, 5 runs (18 atoms): from 20 s (192 k-points, 7 steps) to 35 s (192 k-points, spin-polarised, 6 steps) on 16 vCPUs (AMD EPYC), summing to 2.2 min.", "r²SCAN+U single point with band energies, 3 runs (18 atoms, spin-polarised): from 16 s (150 k-points, bands at 14 k-points) to 94 s (486 k-points, bands at 121 k-points) on 16 vCPUs, summing to 2.3 min.", "r²SCAN+U+SOC single point with band energies, 2 runs (18 atoms, 150 k-points): 78 s (bands at 14 k-points) and 8.7 min (with a search for the band edges over many further k-points) on 16 vCPUs (AMD EPYC).", "Together these used 5.6 vCPU-hours."]}}